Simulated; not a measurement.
{"material": "amorphous SrTiO₃", "defect": "Zr in place of Ti", "method": "These results are calculated by density functional theory, in the hybrid HSE06 unless a key names another functional. The film is modelled by 6 periodic cells, with no surface, which were chosen from 8 for a low energy and a wide gap. First the learned potential PET-MAD-S 1.6 quenched them from the melt at about 60 K/ps, with springs to keep hot anions from pairing. r²SCAN then aged each by keeping whichever of over 100 local disturbances lowered it, and r²SCAN+rVV10 relaxed it to zero stress. Plain r²SCAN then relaxed its atoms once more. Each site is a random Ti atom of a cell. The film only relaxes about the defect, and isn't melted or annealed with it, so an impurity that was there during growth may be bonded otherwise. Our plane-wave PAW DFT code relaxed each charge at fixed volume and spin, first in r²SCAN (500 eV) from distorted starts and from the neighbouring charges' structures, and then in HSE06 (450 eV) from the best of those, at Γ. Spin–orbit coupling and zero-point motion are left out. Charged cells have Kumagai and Oba's correction, and vertical levels that of Gake et al., both in our own code, with the film's dielectric constants from perturbation theory in r²SCAN, at Γ in one to three of its cells.", "known_error": "In our tests, mostly on vacancies, H and main-group guests in oxides and nitrides, a site's thermodynamic level in HSE06 moved by 0.05 eV in VASP at the same structures (root mean square), by 0.2 in a cell four times as large, and by 0.2 with 60% more starts, which moved a mean of six sites by 0.1. Most hardly moved, and a few by 1 eV or more. Those starts moved HSE06's vertical levels by 0.4 eV, and formation energies in both HSE06 and r²SCAN by 0.2, apart from two sites in Si₃N₄. Where we compared them, HSE06's gaps of such cells lay from about 1.5 eV under measured ones (SiO₂ and AlN) to about 1 over (Nb₂O₅), so whether a level near an edge is in a real film's gap isn't settled.", "check_against_measurements": "In HSE06, eleven vertical levels in amorphous oxides were 0.9 eV from measured absorption, photoemission and detrapping energies (root mean square), which misses our bar of 0.6, though an absorption also has the attraction that these leave out. The error in a change was 1.2 eV, against 2.1 for predicting none. HSE06's thermodynamic levels in two silicate glasses failed against redox potentials in melts: under 80% of pairs were in order, and changes were worse than predicting none. A melt compensates each charge and these cells don't, and the errors follow the defect's charge, by about 1 eV for each unit.", "definitions": "A level is the Fermi level at which two relaxed charges are equal in energy, whatever barrier lies between them. A vertical level keeps the atoms of its first charge, and has no attraction between electron and hole. Each method's edges are its own highest filled and lowest empty levels of the same cell with nothing added. They can be tail states, and they and the film's own traps can lie on the miscoordinated atoms that a fast quench leaves. U is the level at which a charge gains an electron less that at which it loses one. It is given only at sites where every carrier is on or beside the defect, and the spin on the Zr changes in both steps with no bond between anions made or broken, so its mean needn't be the difference of the mean levels. A carrier counts as spread if under about half of it lies in a sphere of 15 atoms' volume. So small a cell can't hold a shallow, hydrogen-like state. A state with no unpaired electron is spin-restricted. Each method has its own state of each charge, which is the lowest that it found, except that one with a spread carrier has to be 0.7 eV lower to count, and one with a carrier trapped elsewhere 0.5 eV. Charges that weren't tried can be lower, as the film itself can trap further carriers. A bond is any contact within 0.45 Å of the covalent radii's sum that no third atom bridges at over 80°. Formation energies have the Fermi level at the method's own valence edge, and exchange atoms with ω-Zr and ω-Ti. They leave out what the glass itself gained, where undoing the defect shows a gain. If the Zr held all the change, its formal valence would be the charge plus 4. An atom's spin or share is that in its Voronoi cell.", "charges_tried": ["+1", "0", "−1"], "site": "3 of 6", "place_angstrom": [6.92, 3.5, 8.09], "bonds_of_the_Ti_that_was_there_in_r2scan": "O at 1.77, O at 1.83, O at 1.93, O at 1.99, O at 2.08 Å", "the_host_cells_atoms_by_number_of_bonds_in_r2scan": {"O": {"3": 5, "4": 50, "5": 7, "6": 1}, "Sr": {"6": 7, "7": 8, "8": 5, "9": 1}, "Ti": {"4": 3, "5": 11, "6": 7}}, "structure_before_relaxing_made_from_the_r2scan_host": {"lattice_angstrom": [[11.276, 0.061, 0.362], [0.058, 11.04, -0.125], [0.376, -0.13, 12.025]], "positions_angstrom": {"O1": [2.14, 9.88, 2.9], "O2": [3.63, 4.56, 11.23], "O3": [3.22, 4.97, 8.41], "O4": [2.1, 11.0, 0.43], "O5": [11.29, 9.67, 11.74], "O6": [5.73, 1.64, 10.66], "O7": [7.1, 1.14, 0.83], "O8": [6.98, 6.11, 3.68], "O9": [2.59, 9.4, 5.46], "O10": [4.28, 10.55, 9.58], "O11": [4.63, 5.08, 3.17], "O12": [5.54, 3.71, 0.81], "O13": [1.53, 6.75, 10.02], "O14": [5.35, 9.68, 12.7], "O15": [8.97, 7.04, 8.96], "O16": [0.37, 9.31, 8.55], "O17": [8.07, 4.92, 1.52], "O18": [10.39, 0.98, 8.86], "O19": [9.94, 7.05, 2.75], "O20": [-0.15, 11.78, 5.2], "O21": [0.63, 2.52, 0.6], "O22": [6.67, 8.73, 8.62], "O23": [0.37, 2.01, 3.26], "O24": [2.42, 8.28, 0.55], "O25": [10.29, 5.78, 11.93], "O26": [4.2, 2.72, 5.02], "O27": [6.93, 2.51, 6.36], "O28": [7.71, 4.92, 7.4], "O29": [10.54, 0.25, 1.98], "O30": [6.43, 3.23, 3.22], "O31": [10.13, 1.13, 11.49], "O32": [0.64, 5.27, 1.4], "O33": [10.93, 3.56, 9.68], "O34": [10.04, 6.41, 5.45], "O35": [6.11, 11.62, 7.82], "O36": [1.06, 6.45, 7.1], "O37": [7.2, 9.19, 2.48], "O38": [3.29, 2.39, 9.82], "O39": [5.06, 2.98, 8.04], "O40": [6.09, 7.84, 5.69], "O41": [0.86, 4.46, 4.18], "O42": [3.58, 0.94, 7.33], "O43": [8.44, 3.21, 11.34], "O44": [5.76, 6.49, 1.13], "O45": [10.09, 4.33, 3.09], "O46": [8.73, 1.11, 3.95], "O47": [5.36, 5.22, 5.94], "O48": [4.18, 8.35, 2.67], "O49": [6.08, 4.64, 9.6], "O50": [1.18, 0.4, 10.26], "O51": [10.3, 9.67, 4.11], "O52": [8.26, 2.51, 8.84], "O53": [4.23, 1.44, 2.59], "O54": [9.02, 9.31, 6.89], "O55": [5.28, 0.24, 5.3], "O56": [1.52, 2.73, 6.12], "O57": [1.11, 7.37, 3.73], "O58": [2.7, 3.57, 2.29], "O59": [9.91, 3.28, 6.23], "O60": [3.58, 7.83, 8.31], "O61": [3.52, 6.88, 4.87], "O62": [9.04, 9.82, 9.95], "O63": [7.53, 8.25, 11.92], "Sr64": [7.97, 4.18, 5.0], "Sr65": [3.69, 2.02, 12.33], "Sr66": [10.15, 5.21, 7.72], "Sr67": [8.67, 10.24, 0.58], "Sr68": [9.08, 2.47, 1.73], "Sr69": [6.44, 10.2, 10.55], "Sr70": [2.88, 4.71, 5.82], "Sr71": [5.87, 6.55, 7.92], "Sr72": [1.45, 1.84, 8.29], "Sr73": [8.78, 0.91, 6.92], "Sr74": [6.44, 11.49, 3.05], "Sr75": [0.22, 8.78, 1.76], "Sr76": [10.63, 7.65, 10.56], "Sr77": [1.16, 4.5, 11.0], "Sr78": [7.72, 5.71, 11.25], "Sr79": [2.66, 0.68, 4.68], "Sr80": [0.17, 8.72, 6.07], "Sr81": [8.3, 8.18, 4.55], "Sr82": [3.26, 5.99, 1.32], "Sr83": [2.47, 9.2, 10.27], "Sr84": [4.75, 9.56, 6.96], "Ti85": [6.33, 5.07, 2.27], "Ti86": [11.11, 6.03, 4.12], "Ti87": [11.38, 2.72, 5.44], "Ti88": [0.38, 0.63, 0.08], "Ti89": [5.36, 6.47, 4.74], "Ti90": [2.29, 6.6, 8.41], "Ti91": [4.55, 3.09, 3.28], "Ti92": [6.87, 2.4, 11.86], "Ti93": [0.91, 3.57, 2.28], "Ti94": [6.06, 8.39, 1.34], "Ti95": [9.81, 5.61, 1.68], "Ti96": [2.75, 8.32, 4.05], "Ti97": [10.36, 0.39, 3.93], "Ti98": [4.26, 4.02, 9.63], "Ti99": [9.67, 2.36, 10.08], "Ti100": [4.56, 1.1, 8.98], "Ti101": [8.45, 8.73, 8.5], "Ti102": [3.23, 9.59, 1.41], "Ti103": [5.26, 1.64, 6.4], "Ti104": [10.87, 10.64, 9.9], "Zr105": [6.92, 3.5, 8.09]}}, "gap_in_hse06_ev": 4.63, "gap_in_r2scan_ev": 3.29, "levels": [{"charges": "+1/0", "above_valence_edge_in_hse06_ev": 0.65, "below_conduction_edge_in_hse06_ev": 3.98, "above_valence_edge_in_r2scan_ev": -0.02, "notes_on_hse06": ["Here the spin changes on the atoms beside the Zr, and hardly on the Zr itself."]}, {"charges": "0/−1", "above_valence_edge_in_hse06_ev": 3.81, "below_conduction_edge_in_hse06_ev": 0.82, "above_valence_edge_in_r2scan_ev": 3.21, "notes_on_hse06": ["Here a carrier lies mainly on the film's atoms beyond the defect's first neighbours at charge −1, in a trap that the film has anyway or that the defect made."]}], "vertical_levels": [{"from_charge": "+1", "to_charge": "0", "above_valence_edge_in_hse06_ev": 2.51, "below_conduction_edge_in_hse06_ev": 2.12}, {"from_charge": "0", "to_charge": "+1", "above_valence_edge_in_hse06_ev": -0.38, "below_conduction_edge_in_hse06_ev": 5.01, "notes_on_hse06": ["Here it lies within the valence band."]}], "states_in_hse06": [{"charge": "+1", "unpaired_electrons": 1, "carriers": "on or beside the defect", "lowest_of_the_charges_tried_at_fermi_levels": "below 0.65 eV", "formation_energy_in_r2scan_ev": -0.32, "correction_included_in_hse06_ev": 0.18, "bonds_of_the_added_Zr": "O at 1.97, O at 2.00, O at 2.03, O at 2.06, O at 2.15, O at 2.56 Å", "atoms_with_most_spin": [{"atom": "O28", "spin": 0.63, "from_the_added_atom_angstrom": 2.0, "bonds": "Zr at 2.03, Sr at 2.62, Sr at 2.62, Sr at 2.64 Å"}, {"atom": "O47", "spin": 0.35, "from_the_added_atom_angstrom": 2.6, "bonds": "Ti at 1.83, Sr at 2.47, Zr at 2.56, Sr at 2.75 Å"}], "other_minima": [{"uncorrected_energy_over_this_in_hse06_ev": -0.16, "unpaired_electrons": 1, "carriers": "some trapped elsewhere in the film"}, {"uncorrected_energy_over_this_in_hse06_ev": 0.17, "unpaired_electrons": 1}, {"uncorrected_energy_over_this_in_hse06_ev": 0.3, "unpaired_electrons": 1}], "unpaired_electrons_tried_in_either_method": [1], "starts": {"HSE06": 4, "r²SCAN": 10}, "largest_force_ev_per_angstrom": 0.027, "relaxed_positions_of_atoms_that_moved_over_0.15_angstrom": {"O22": [6.71, 8.87, 8.6], "O27": [6.86, 2.47, 6.19], "O28": [7.63, 5.24, 6.97], "O34": [10.21, 6.5, 5.43], "O39": [4.91, 2.99, 7.99], "O47": [5.55, 5.15, 6.24], "O49": [5.99, 4.78, 9.52], "O52": [8.38, 2.79, 8.69], "O57": [1.26, 7.32, 3.68], "O61": [3.68, 6.86, 4.95], "Sr64": [8.13, 3.96, 4.71], "Sr68": [9.13, 2.45, 1.58], "Sr71": [5.83, 6.77, 8.1], "Ti89": [5.49, 6.4, 4.9], "Zr105": [6.79, 3.63, 7.89]}}, {"charge": "0", "unpaired_electrons": 0, "lowest_of_the_charges_tried_at_fermi_levels": "above 0.65 eV and below 3.81 eV", "formation_energy_in_r2scan_ev": -0.34, "bonds_of_the_added_Zr": "O at 1.92, O at 1.97, O at 2.04, O at 2.11, O at 2.16, O at 2.85 Å", "unpaired_electrons_tried_in_either_method": [0], "starts": {"HSE06": 1, "r²SCAN": 8}, "largest_force_ev_per_angstrom": 0.016, "relaxed_positions_of_atoms_that_moved_over_0.15_angstrom": {"O3": [2.9, 4.82, 8.51], "O39": [4.86, 2.99, 8.01], "O49": [5.94, 4.7, 9.61], "O52": [8.32, 2.28, 8.86], "O60": [3.64, 7.69, 8.33], "Sr71": [6.05, 6.6, 7.92]}}, {"charge": "−1", "unpaired_electrons": 1, "carriers": "some trapped elsewhere in the film", "lowest_of_the_charges_tried_at_fermi_levels": "above 3.81 eV", "formation_energy_in_r2scan_ev": 2.88, "correction_included_in_hse06_ev": 0.02, "bonds_of_the_added_Zr": "O at 1.92, O at 1.96, O at 2.04, O at 2.10, O at 2.17, O at 2.85 Å", "atoms_with_most_spin": [{"atom": "Ti88", "spin": 0.86, "from_the_added_atom_angstrom": 7.3, "bonds": "O at 1.92, O at 1.98, O at 2.08, O at 2.13, O at 2.15, O at 2.22 Å"}], "unpaired_electrons_tried_in_either_method": [1], "starts": {"HSE06": 2, "r²SCAN": 7}, "largest_force_ev_per_angstrom": 0.045, "relaxed_positions_of_atoms_that_moved_over_0.15_angstrom": {"O3": [2.9, 4.82, 8.52], "O4": [2.28, 10.94, 0.4], "O39": [4.86, 2.99, 8.01], "O49": [5.94, 4.71, 9.6], "O52": [8.32, 2.31, 8.84], "O60": [3.64, 7.68, 8.34], "Sr71": [6.06, 6.6, 7.92]}}]}